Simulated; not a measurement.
{"formula": "La4Rh2I", "space_group": "R-3m", "property": "optical response and colour of a metal", "method": {"name": "r²SCAN+rVV10", "program": "dft", "known_error": "In our tests on 21 metals, its reflectance near 633 nm missed the measured one by 4 percentage points in the median, but by 19 to 28 in copper, TiN and AuAl₂, and in an earlier test by 38 in VN."}, "notes": ["The spectrum is that of independent particles, without local fields or spin–orbit coupling. The free electrons' damping isn't calculated, but taken as 0.1 eV. The transitions between bands are smeared by 0.1 eV, and their lifetimes, which would smooth peaks and dips, are left out.", "A reflectance is a flat surface's at normal incidence, and the colour is that of its mirror reflection in daylight. They and ε are means over polarisations. The film is free-standing and has that mean ε, and the sunlight is AM1.5G. The sphere is far smaller than the wavelength, and a value for a range is a mean over photon energy. The dip is the lowest clear local minimum from 390 to 750 nm, and its place is only rough.", "Local fields would change ε most for light polarised perpendicular to its layers. r²SCAN+rVV10 misplaces the f levels of La, so the transitions from or to them are unreliable.", "The lowest plasmon is taken as the first energy at which ε₁ rises through zero with an ε₂ under 2, or under 5 if that zero is sharp. The strongest peak of energy loss can lie far higher. Over 8 eV ε₁ often grazes zero, so the plasmon can be many eV wide, and another zero could have counted. Its energy hasn't been tested against measurement."], "values": {"unscreened_plasma_energy_of_free_electrons_eV": 2.53, "least_unscreened_plasma_energy_over_polarisations_eV": 1.82, "polarisation_of_plasmon_and_onset": "across c", "lowest_plasmon_eV": 10.0, "interband_onset_eV": null, "reflectance_percent": {"450 nm": 40, "550 nm": 39, "633 nm": 38, "650 nm": 39}, "permittivity_at_633_nm": {"ε1": 2.8, "ε2": 10}, "dip_in_reflectance": {"wavelength_nm": 490, "reflectance_percent": 37}, "interband_ε2": {"0.5 eV": 34, "0.75 eV": 27, "1 eV": 28, "1.25 eV": 27, "1.5 eV": 16, "2 eV": 10, "3 eV": 11, "5 eV": 7.5}, "colour_CIELAB": {"L*": 69, "a*": 1, "b*": -1, "C*": 1}, "sunlight_absorbed_by_an_opaque_piece_percent": 51, "daylight_through_a_10_nm_film_percent": 39, "width_of_hyperbolic_range_eV": 0.0, "absorption_of_a_small_sphere_in_water_um2_per_um3": {"400 to 700 nm": 17, "700 to 1350 nm": 7.7}, "mean_interband_ε2_from_800_to_2500_nm": 26}, "structure": {"cell": {"a": 4.198, "c": 44.302}, "sites": [["La", "6c", 0, 0, 0.1264], ["La", "6c", 0, 0, 0.2754], ["Rh", "6c", 0, 0, 0.4257], ["I", "3a", 0, 0, 0]], "relaxed_in": "r²SCAN+rVV10", "starting_structure": "a calculated one from the Open Quantum Materials Database"}, "ground_state": {"method": "r²SCAN+rVV10", "program": "dft", "energy_above_hull_meV_per_atom": 39, "magnetic_order": "none"}, "notes_on_the_results": {"notes": ["The free electrons' plasma energy is 2.53 eV (2.8 across c and 1.8 along c). The plasmon is given for light polarised across c, where the crystal conducts best. That polarisation's ε₁ first rises through zero at 0.74 eV, but with an ε₂ of 27 that is too damped to count as a plasmon. The lowest zero that is sharp, or has little loss, is the plasmon at 10.00 eV.", "Up to 8 eV, the mean ε₂ of the transitions between bands has a local peak of 6.2 at 6.8 eV. For light polarised across c, the ε₂ of the transitions between bands is already over 1 at 0.3 eV, the lowest energy that is looked at, so no onset is given. A clear window, in which it stays under 1 just above the plasmon, is looked for only where the plasmon lies under 5 eV.", "Between 0.5 and 5 eV, a small sphere of it in water absorbs with its most prominent peak at 4.44 eV, where its cross-section for each volume is 64 μm² per μm³ and ε is −0.88 + 5.9i. The sphere's plasmon needs ε₁ near −3.5 and a small ε₂.", "From 6.15 eV to 6.79 eV, ε₁ is negative for one polarisation and positive for another, and that is the widest of several such stretches. But to count as hyperbolic it has to be larger in size than ε₂ in both, and no such range is 0.05 eV wide. Within that stretch it comes nearest at 6.68 eV, where ε is −1.6 + 5.6i across c and 0.97 + 5.5i along c."]}, "run_times": {"this_property": ["r²SCAN+rVV10 single point with independent-particle optics (7 atoms, 289 k-points, 168 bands, k·p interpolation between the k-points): 64 s on 4 vCPUs (Intel Xeon)."]}}